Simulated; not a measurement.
{"formula": "In2S3", "space_group": "I4_1/amd", "property": "a calculation that gave no result", "of": {"calculation": "a search for hops corrected by DFT", "settings": {"ion": "S", "by": "vacancy", "directions": 1}}, "method": {"name": "a search for hops corrected by DFT, for the crystal as relaxed in r²SCAN", "program": "UPET 0.3.1, and the DFT code"}, "notes": ["The remaining notes are on the crystal's structure and ground state.", "The gap in r²SCAN is typically 20 to 30% too narrow, by our tests."], "structure": {"origin_choice": 2, "cell": {"a": 7.678, "c": 32.653}, "sites": [["In", "8c", 0, 0, 0], ["In", "8e", 0, 0.25, 0.2045], ["In", "16h", 0, 0.018, 0.6679], ["S", "16h", 0, 0.0066, 0.7493], ["S", "16h", 0, 0.0118, 0.0778], ["S", "16h", 0, 0.0217, 0.4129]], "relaxed_in": "r²SCAN", "starting_structure": "a measured one from the Crystallography Open Database"}, "ground_state": {"method": "r²SCAN", "program": "dft", "energy_above_hull_meV_per_atom": 0, "magnetic_order": "none"}, "notes_on_the_results": {"notes": ["No barrier is given for S by vacancies, since DFT moves the vacancy's atoms so far from the learned potential's places that it may be another one. The search ran in the learned potential PET-MAD, in a supercell of 80 atoms that repeats every 10.9 Å, with the crystal's lattice held. The vacancy is made by removing S²⁻, against a uniform background charge. As the potential relaxes it in this supercell, without DFT, the vacancy is lowest at S1 (1 atom of In has moved 2.3 Å). It is 0.02 eV higher at S2 and 0.52 eV higher at S3. In r²SCAN, S2 is the lowest, and S1 is 0.10 eV higher and S3 is 0.97 eV higher. As DFT relaxed S3, an atom moved 1.7 Å, so its energy may be another form's. Energies are counted from the vacancy's lowest form, and the potential's values, in the same supercell, are in brackets. Those values and all of the potential's other figures below come from structures that the potential relaxed and DFT didn't. The potential's figures are counted from its own lowest form, which it puts 0.02 eV below the one that is lowest in r²SCAN. The vacancy's hops calculated in r²SCAN are one from S2 to S2, of 3.66 Å along a, with its saddle at 1.01 eV (1.05); one from S2 to S1, of 3.76 Å, at 1.06 eV (1.14). For the lowest vacancy and the saddle at 1.01 eV, DFT's energy is that of a structure which the potential relaxed and DFT didn't. The potential's own energies, on structures that it relaxed and DFT didn't, give 1.14 eV in this supercell. Taken as they stand, DFT's give a path along a, or along a like direction in a separate row at 1.06 eV. That figure fails a check, so it may be far off, and doesn't count as a value. In the supercell the potential has 1.14 eV for the saddle that limits its own easiest path, and on the same structures, with no atom moved, a second potential, PET-OMat, has 0.97 eV."]}, "run_times": {"this_calculation": ["The learned potential PET-MAD, relaxations and nudged elastic bands for a vacancy's hops, then single points of the smaller cell in PET-OMat (79 atoms, at least 10 paths, minima and saddles relaxed again with 319 atoms): 31 min on 16 vCPUs (AMD EPYC).", "The learned potential PET-MAD, finite-difference Hessian to precondition DFT's steps, 5 runs (79 atoms): 85 to 89 s each on 4 vCPUs (AMD EPYC), summing to 7.2 min.", "r²SCAN single point, 17 runs (79 atoms, 1 k-point, charged cell): 31 to 44 s each on 4 vCPUs (AMD EPYC), summing to 11 min.", "Together these used 9.4 vCPU-hours."]}}